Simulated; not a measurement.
{"formula": "LaCo5P3", "space_group": "Cmcm", "property": "Bader charges", "method": {"name": "r²SCAN, with Bader's analysis of the density", "program": "our DFT code", "known_error": "In our tests on over 100 crystals, our DFT code's and VASP's mean charges of an element differed by 0.01 e in the median, and by about 0.3 e at most, in perchlorates, where our DFT code's match a calculation with all the electrons."}, "notes": ["Sites are numbered by element in the order of the structure's list, and are given only where an element's atoms differ by 0.05 e or more.", "A Bader charge is not an oxidation state: in a salt it's usually smaller, and in an alloy it also counts how the atoms share the space.", "Our own script averages the atoms' charges, and gives any maximum of the density on a bond between two like atoms of a non-metal or metalloid to those atoms.", "Electrons between the atoms, as in an electride, count as an atom's unless the density has a maximum there.", "The remaining notes are on the crystal's structure and ground state.", "r²SCAN can give a metal moments that are too large, or that the real one lacks, and can choose the wrong order."], "caution": "The crystal's structure or ground state is in some doubt; see the notes after the results.", "structure": {"cell": {"a": 3.623, "b": 11.489, "c": 11.32}, "sites": [["La", "4c", 0, 0.1638, 0.25], ["Co", "4a", 0, 0, 0], ["Co", "8f", 0, 0.1968, 0.5671], ["Co", "8f", 0, 0.45, 0.1479], ["P", "4c", 0, 0.8826, 0.25], ["P", "8f", 0, 0.3817, 0.535]], "relaxed_in": "r²SCAN", "starting_structure": "a calculated one from the Materials Project"}, "values": {"mean_charges_e": {"La": 1.57, "Co": 0.1, "P": -0.69}, "charges_of_unlike_sites_e": {"Co1": 0.13, "Co2": 0.11, "Co3": 0.07, "P1": -0.75, "P2": -0.66}, "mean_basin_volumes_Å3": {"La": 19.5, "Co": 10.8, "P": 14.7}}, "ground_state": {"method": "r²SCAN", "program": "our DFT code", "energy_above_hull_meV_per_atom": 0, "magnetic_order": "ferromagnetic"}, "notes_on_the_results": {"notes": ["The remaining notes are on the crystal's structure and ground state.", "Learned potentials relaxed some other structures of this formula and put them higher, and DFT didn't calculate them, so one may still be lower."]}, "run_times": {"this_property": ["Our DFT code, r²SCAN single point with Bader charges (18 atoms, 450 k-points, spin-polarised): 1.7 min on 16 vCPUs (AMD EPYC)."]}}